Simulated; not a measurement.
{"step": "Mo((CH3)3CN)2(N(CH3)2)2* → Mo((CH3)3CN)2(CH3NCH2)(N(CH3)2)* + H*", "covered_by": "CO*, 16 in the cell, or 9.1 a nm²", "face": "Mo(110)", "about": "Part of a network of reactions for the thermal atomic layer deposition of Mo on itself. The slab was cut from the crystal at rev-vdW-DF2's lattice (a = 3.149 Å), and is 6.7 Å thick, with its lowest 50% of atoms held. In rev-vdW-DF2's tests of this slab with Cl, CO and an adatom, a finer k-mesh than the energies' moved an energy of adsorption by up to 0.03 eV (1.5%), a wider cell (where the site was the same) by 0.02 eV (0.8%), and more held layers by 0.02 eV (0.9%), where the percentages are of those energies' mean size. ", "method": "Plane-wave PAW DFT in our DFT code. rev-vdW-DF2 made the structures and vibrations, from starts that learned potentials proposed, and r²SCAN+rVV10, optB88-vdW and RPBE are single points on those structures. optB88-vdW is close kin to rev-vdW-DF2, so their agreement shows little. RPBE has no dispersion, so it binds large fragments too weakly, to the slab and to each other. A star marks what is adsorbed. Energies are electronic, with no zero-point energy unless they say so. PET-MAD ran with D3 dispersion. The slab is Mo100, with its lowest 50 atoms held, in a cell of 1.75 nm² by 27.5 Å, with a dipole correction. Its k-mesh is 2×2 shifted for structures and 3×3 for energies, which are extrapolated from a Gaussian smearing of 0.2 eV. Each energy had a search for lower electronic states. rev-vdW-DF2's also tested for a magnet, and the other methods have spin only where it found one. In a bond or a structure the slab's atoms are marked (s) and the layer's (l), and z is from the slab's highest atom under the layer alone. Atoms count as bonded within 1.22 times the sum of their covalent radii plus 0.1 Å, and hollows of different stacking aren't told apart. Wavenumbers are with the slab held still, so by the reduced mass the stretch of a bond to one of its atoms is too low, by up to about half where that atom is much the lighter. The layer is held still too, so the stretch of a heavy atom's bond to one of its light atoms can be several times too low. The layer's copies are spectators, and whatever the equation names is added to them. Every structure has that same count, which stay whole on the slab but are arranged anew, and its energy is taken against the layer alone, as its own search arranged it, which needn't be the lowest way. What is added can squeeze the spectators into the rest of a small cell, which can cost more than on a wide face at this coverage. Only a metal atom that is added, bare or in a complex, may bond to spectators, and not if one of its ligands is their like. Any other bond to one counts as another species, and so as another step. Whether such a layer would form, or last at a process's temperature, isn't tested here. Each reactant and product is at its lowest found, in a cell of its own with the whole layer. But Mo((CH3)3CN)2(N(CH3)2)2* was sought by landing the free molecule, so a lower form may lie behind a barrier. A path may pass through such a form, and the values still count from the given one.", "the_layer_alone_in_rev-vdW-DF2": {"copies_by_their_bonds": {"C to 1 Mo": 5, "C to 3 Mo": 4, "C to 2 Mo": 3, "C to 2 Mo; O to 1 Mo": 2, "C to 3 Mo; O to 1 Mo": 1, "C to 4 Mo; O to 2 Mo": 1}}, "search": "The learned potential PET-MAD began 18 scans and 40 guesses with the bonds half made, tried tops in 112 further arrangements of the spectators, and refined the lowest. DFT tried 3 of its lowest paths, and a lower one may exist. Moves between sites, of the spectators too, are taken to be faster than the step.", "known_errors": ["Against 15 barriers of small molecules on Ru, Rh, Ir and NiAl, derived from measurements (three are those of functionals that match molecular beams, one of them RPBE), the mean absolute error was 0.41 eV (46% of the mean size) in rev-vdW-DF2, 0.50 (55%) in r²SCAN+rVV10, 0.35 (39%) in optB88-vdW and 0.16 (18%) in RPBE. On average rev-vdW-DF2 put the 7 from the gas 0.56 eV (77%) too low, the 5 splittings on the surface 0.29 eV (31%) too low and the 3 recombinations 0.28 eV (22%) too high. In rev-vdW-DF2, 29 differences between them of over 0.2 eV (0.87 on average) were 58% off, and 86% had the right sign. So rev-vdW-DF2 missed our pass mark (0.2 eV and 25%, with differences under 50% off and 85% right in sign). RPBE met it. Trends between faces are barely tested. No measured case had a halogen, a precursor or a large ligand, or was on Mo or a silicide.", "In all 26 whole reactions that were checked against tabulated enthalpies (of metal halides, carbonyls and RuO₄), all four methods put the way from the gaseous precursor to the film too far uphill, by a mean 1.6 to 1.9 eV a molecule (47% to 57% of the mean size). Their spread doesn't show this error, and how it's shared among the steps is unknown.", "That check is of clean faces. Among spectators only two values were checked, water's binding among O on Ru and CO's barrier to burning among O on Rh (with 0.44 of a layer, against the measured 0.5), and the mean absolute error was 0.18 eV (20% of the mean size) in rev-vdW-DF2, 0.33 (37%) in r²SCAN+rVV10, 0.18 (21%) in optB88-vdW and 0.27 (30%) in RPBE. These are too few for a pass.", "A lower arrangement may exist. A fragment that is no step's reactant has seldom had such a start.", "Of 161 random states and tops on covered faces, a search twice as long from another seed found one lower by over 0.1 eV for 29 (18%), by 1.12 eV at most, and only a higher one for 25. It found one for 1 of the 2 that had none.", "In 14 random cases with no spin in the narrower cells, VASP's r²SCAN+rVV10 gave the saddles' heights over their two ends within 0.008 eV of this program's on average (1.0% of their mean size), and 0.04 eV at worst."], "outcome": "The top is a saddle that was converged on DFT's forces, with a negative curvature along its mode. DFT relaxations from its two sides gave the structures before and after it. Those could stop at 0.05 eV/Å, so either may be a shelf and no true minimum.", "top_above_the_reactants_eV": {"covered": {"rev-vdW-DF2": 0.48, "r²SCAN+rVV10": 0.54, "optB88-vdW": 0.4, "RPBE": 0.33, "range": "0.21 eV, 48% of their mean size (0.14 eV without RPBE)"}, "clean": {"rev-vdW-DF2": 0.42, "r²SCAN+rVV10": 0.45, "optB88-vdW": 0.49, "RPBE": 0.48}}, "top_above_the_free_molecule_eV": {"covered": {"rev-vdW-DF2": -0.75, "r²SCAN+rVV10": -0.91, "optB88-vdW": -1.03, "RPBE": 2.26, "range": "3.29 eV, 266% of their mean size (0.28 eV without RPBE)", "signs": "differ, but only by RPBE's"}, "clean": {"rev-vdW-DF2": -4.26, "r²SCAN+rVV10": -4.83, "optB88-vdW": -4.19, "RPBE": 0.05}}, "rise_of_the_top_from_the_clean_face_eV": {"rev-vdW-DF2": 3.51, "r²SCAN+rVV10": 3.92, "optB88-vdW": 3.16, "RPBE": 2.22, "range": "1.70 eV, 53% of their mean size (0.76 eV without RPBE)", "signs": "agree"}, "rates": {"about": "By transition-state theory, at kT/h over the highest in free energy of the top and the two sides, with no tunnelling, diffusion or count of equivalent paths. Where two fragments meet, a constant is per site, and is to be multiplied by both coverages. The adsorbate's atoms vibrate harmonically on a rigid slab, with imaginary modes and those under 50 cm⁻¹ raised to that, which understates the entropy of what is loosely bound. They leave out the layer's own vibrations and the entropy of its arrangements. The products apart have no energy here, so no rise to them is counted.", "°C": [200, 300, 400], "forward": {"rev-vdW-DF2_zero_point_change_to_the_top_eV": -0.12, "rev-vdW-DF2_prefactor_over_the_top_at_300_°C_per_s": "1.5e+13", "log10_rate_constant_per_s": {"rev-vdW-DF2": [9.3, 10.1, 10.6], "r²SCAN+rVV10": [8.7, 9.5, 10.1], "optB88-vdW": [10.2, 10.8, 11.2], "RPBE": [10.9, 11.4, 11.7], "range": [2.2, 1.9, 1.6], "range_without_RPBE": [1.5, 1.3, 1.1]}}, "from_the_gas": {"about": "Of an ideal gas that is trapped at every collision, and then either leaves or takes this step, on 15 sites a nm². It assumes a free way to where the path begins, which may be a ready hole in the layer, so the real chance may be orders of magnitude lower.", "collisions_per_site_and_s_at_10_Pa": [4500.0, 4100.0, 3700.0], "log10_chance_per_collision_if_the_way_in_is_free": {"rev-vdW-DF2": [-0.3, -1.5, -2.5], "r²SCAN+rVV10": [0.0, -0.4, -1.3], "optB88-vdW": [0.0, 0.0, -0.5], "RPBE": [-32.2, -28.0, -25.1], "range": [32.2, 28.0, 24.6], "range_without_RPBE": [0.3, 1.5, 2.0]}}}, "in_rev-vdW-DF2": {"apart": {"Mo((CH3)3CN)2(N(CH3)2)2*": "H to 1 Mo (×2); N to 1 Mo; C to 1 Mo; Mo to a spectator's O"}, "along_the_path": {"before": {"eV_against_the_top_on_the_structures_mesh": -0.23, "parting_C39–H41_Å": 1.14, "bonded": "H to 1 Mo (×2); N to 1 Mo; Mo to a spectator's O"}, "top": {"eV_against_the_top_on_the_structures_mesh": 0.0, "parting_C39–H41_Å": 1.57, "bonded": "C to 1 Mo; H to 3 Mo; N to 1 Mo; Mo to a spectator's O"}, "after": {"eV_against_the_top_on_the_structures_mesh": -0.05, "parting_C39–H41_Å": 1.96, "bonded": "C to 1 Mo; H to 3 Mo; N to 1 Mo; Mo to a spectator's O"}}, "at_the_top": {"bonds_to_the_slab_Å": {"C39–Mo(s)": [2.44], "H41–Mo(s)": [1.92, 2.03, 2.12], "N43–Mo(s)": [2.25]}, "own_bonds_Å": {"C2–C6": 1.54, "C6–C7": 1.54, "C6–C11": 1.54, "Mo1–N15": 1.75, "C6–N15": 1.45, "C16–C20": 1.54, "C20–C21": 1.54, "C20–C25": 1.54, "Mo1–N29": 1.76, "C20–N29": 1.45, "Mo1–N34": 1.96, "C30–N34": 1.45, "N34–C35": 1.46, "Mo1–N43": 2.49, "C39–N43": 1.38, "N43–C44": 1.46}, "bader_charge_e": 0.42, "bader_charges_e": {"Mo1": 2.15, "C2": 0.03, "C6": 0.38, "C7": 0.03, "C11": 0.03, "N15": -1.01, "C16": 0.03, "C20": 0.39, "C21": 0.03, "C25": 0.03, "N29": -1.0, "C30": 0.34, "N34": -1.02, "C35": 0.33, "C39": 0.28, "N43": -1.1, "C44": 0.28}, "work_function_eV": {"the_layer_alone": 6.41, "with_it": 5.03}, "wavenumbers_cm-1": "503i 36 39 46 52 64 74 75 82 92 96 107 112 118 154 159 177 181 187 208 211 214 221 237 256 258 266 270 274 288 294 302 315 320 332 351 356 362 367 370 413 452 482 513 536 546 565 572 596 667 786 789 894 895 896 902 930 932 939 948 973 1003 1006 1007 1009 1026 1040 1050 1079 1089 1102 1105 1128 1156 1173 1184 1187 1192 1194 1209 1210 1227 1237 1316 1335 1337 1341 1343 1349 1369 1374 1375 1383 1405 1418 1419 1422 1427 1428 1430 1431 1434 1436 1440 1441 1444 1446 1448 1449 1458 1463 1464 2542 2866 2875 2938 2941 2946 2946 2948 2951 2952 2957 2962 2983 3008 3013 3016 3019 3021 3022 3024 3028 3035 3037 3040 3043 3046 3061 3073 3089", "to_the_nearest_spectators_Å": ["Mo1–O(l) 2.22", "H40–O(l) 2.19", "H42–O(l) 2.22"], "structure_Å": "Mo1 0.00 0.00 4.18; C2 -1.92 -3.35 5.37; H3 -2.03 -4.32 5.89; H4 -2.16 -3.49 4.31; H5 -2.65 -2.65 5.81; C6 -0.48 -2.82 5.55; C7 -0.23 -2.49 7.03; H8 0.81 -2.17 7.19; H9 -0.42 -3.37 7.65; H10 -0.90 -1.68 7.36; C11 0.52 -3.89 5.08; H12 1.55 -3.53 5.18; H13 0.33 -4.16 4.03; H14 0.40 -4.80 5.68; N15 -0.32 -1.62 4.76; C16 3.28 2.01 5.70; H17 2.66 2.92 5.64; H18 3.79 1.87 4.74; H19 4.05 2.16 6.48; C20 2.41 0.79 6.05; C21 3.27 -0.49 6.07; H22 2.65 -1.37 6.25; H23 4.03 -0.42 6.86; H24 3.80 -0.62 5.11; C25 1.73 1.00 7.42; H26 2.50 1.09 8.20; H27 1.07 0.15 7.66; H28 1.14 1.92 7.41; N29 1.37 0.68 5.05; C30 -2.75 0.41 5.46; H31 -2.83 0.42 6.57; H32 -2.88 -0.61 5.10; H33 -3.58 1.02 5.06; N34 -1.48 0.96 5.04; C35 -1.32 2.35 5.43; H36 -1.26 2.44 6.53; H37 -2.18 2.95 5.09; H38 -0.41 2.79 4.99; C39 2.50 0.39 2.38; H40 2.15 1.39 2.65; H41 3.06 0.89 1.01; H42 3.50 0.13 2.75; N43 1.54 -0.60 2.32; C44 2.08 -1.93 2.58; H45 2.47 -2.01 3.61; H46 1.31 -2.69 2.44; H47 3.00 -2.14 1.95; Mo(s) 1.65 -0.07 0.13; Mo(s) 4.39 -0.04 -0.22; Mo(s) 3.48 2.55 -0.24; O(l) -0.33 1.42 2.51; O(l) 1.97 3.58 2.59; O(l) 5.72 0.10 2.72"}}, "notes": ["Mo((CH3)3CN)2(N(CH3)2)2* is bound differently on the clean face (Mo to 4 Mo; N to 1 Mo (×4)), so the two faces' values are of unlike states.", "The two faces' tops are bound in unlike ways, so their difference includes a change of path.", "In RPBE the reactant lies above the free molecule at this structure, so barriers and rates from that state mean little there."], "doubts": ["The barrier to getting through the layer from the gas has no estimate here, and may be what limits this step."], "run_times": ["a search for a fragment's layers with the learned potential PET-MAD (166 atoms): 9,360 s on 16 vCPUs (AMD EPYC).", "anneals by molecular dynamics, and relaxations with a learned potential, and not DFT (132 atoms): 78 s on one shared H100.", "relaxations with a learned potential, and not DFT (132 atoms): 2 s on one shared H100.", "rev-vdW-DF2 relaxation of a slab in our DFT code, 4 runs (132 atoms): 332 to 587 s each on 16 vCPUs (AMD EPYC, Intel Xeon).", "rev-vdW-DF2 single point on a slab in our DFT code, with a search for lower electronic states, 2 runs (132 atoms): 164 to 453 s each on 16 vCPUs (AMD EPYC, Intel Xeon).", "a search for a fragment's poses with the learned potential PET-MAD (147 atoms): 1,526 s on 16 vCPUs (AMD EPYC).", "a search for a step's saddles with the learned potential PET-MAD, 2 runs (147 to 179 atoms): 1,218 to 4,115 s each on 16 vCPUs (AMD EPYC, Intel Xeon).", "a search for a fragment's poses among spectators with the learned potential PET-MAD (179 atoms): 2,380 s on 16 vCPUs (AMD EPYC).", "rev-vdW-DF2 search for a saddle and its ends in our DFT code, with the learned potential PET-MAD choosing the steps (179 atoms): 6,576 s on 16 vCPUs (Intel Xeon).", "a run of our DFT code that needed more memory, 2 runs (132 to 179 atoms): 203 to 530 s each on 16 vCPUs (AMD EPYC, Intel Xeon).", "rev-vdW-DF2 single point on a slab in our DFT code, with a search for lower electronic states, 2 runs (132 to 179 atoms): 330 to 1,333 s each on 32 vCPUs (AMD EPYC, Intel Xeon).", "r²SCAN+rVV10 single point on a slab in our DFT code, with a search for lower electronic states, 2 runs (132 to 179 atoms): 353 to 408 s each on 16 vCPUs (AMD EPYC).", "optB88-vdW single point on a slab in our DFT code, with a search for lower electronic states, 2 runs (132 to 179 atoms): 157 to 203 s each on 16 vCPUs (AMD EPYC, Intel Xeon).", "RPBE single point on a slab in our DFT code, with a search for lower electronic states, 2 runs (132 to 179 atoms): 350 to 353 s each on 16 vCPUs (Intel Xeon).", "rev-vdW-DF2 force constants of an adsorbate by finite differences in our DFT code, 8 runs (179 atoms): 1,720 to 3,240 s each on 16 vCPUs (AMD EPYC, Intel Xeon)."]}